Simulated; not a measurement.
{"material": "amorphous SiO₂/largely crystalline HfO₂ with an oxide layer of 50% Ba and 50% Pa", "family": "dipole layers between amorphous silica and largely crystalline hafnia", "design": {"dopant": "Ba", "codopant": "Pa", "share": 50}, "added_cations_1e14_per_cm2": {"Ba": 3.63, "Pa": 3.63}, "method": "Learned potentials made this structure. NEP89 quenched the two films, and PET-MAD relaxed them, and then, with every mass set to 25 u, melted the middle of the stack at 5000 K, held it at 3200 K for 4.5 ps, cooled it to 1400 K in 9 ps and then to 100 K, and relaxed it. r²SCAN at 500 eV (PAW, Γ point, dipole correction) then relaxed it for up to 12 steps, towards 0.12 eV/Å. Atoms tagged 0 stayed where the potentials put them, and those tagged 2 moved as one body. The undoped stacks' and crystalline oxides' values were calculated beforehand in the DFT code, with the same PAW files. A threshold shift is the vacuum step of a blank, which is the same stack with a layer of HfO₂, less this stack's.", "check_against_measurements": "This method missed its check: for six elements, differences between mean shifts were 0.32 V off, where 0.25 was allowed and predicting no change gives 0.44. That supports a large change's direction, and not its size. The other quantities are unchecked. No measured shift was compared for Ba. No measured shift was compared for Pa.", "limits": "There is no silicon channel, gate metal or fixed charge, and the layer was put at the interface by hand. The potentials have no explicit long-range electrostatics. PET-MAD's energies favour large dipoles more than r²SCAN's do, so it probably exaggerates differences between layers. The slab's free faces can set its gap. The melt's height is fixed by an assumed volume for each oxide, which the added thickness mostly repeats.", "note": "This is one small glass. Its step scatters from glass to glass by 0.6 to 1.2 V, depending on the layer, so only the mean of many is a prediction. A state's shares are as the DFT code divides it among the atoms, and another division would give other shares.", "zero_of_the_shifts": "The blank only adds HfO₂ to HfO₂, which should shift nothing, yet its vacuum step lies 0.26 ± 0.05 V from that of the stack with no layer, for an unknown cause. So the zero of these shifts is unsure by about that much, and those from the blank were mostly more negative than the measured ones.", "threshold_shift_of_all_cells_V": {"mean": -0.665, "standard_error": 0.073, "cells": 128, "mean_from_the_stack_with_no_layer": -0.401}, "r2SCAN": {"vacuum_step_hafnia_less_silica_eV": 1.823, "slab_gap_eV": 1.173, "highest_filled_state_shares": {"O": 0.96, "Si": 0.0, "Hf": 0.04, "Ba": 0.0, "Pa": 0.0}, "lowest_empty_state_shares": {"O": 0.09, "Si": 0.01, "Hf": 0.0, "Ba": 0.0, "Pa": 0.9}, "threshold_shift_V": -3.118, "largest_force_left_eV_per_angstrom": 0.301, "dopants": {"Ba": {"effective_coordination_number": 6.85, "oxygen_bond_angstrom": 2.726, "share_of_its_oxygens_on_Si": 0.72, "share_of_its_oxygens_on_Hf": 0.41}, "Pa": {"effective_coordination_number": 5.09, "oxygen_bond_angstrom": 2.17, "share_of_its_oxygens_on_Si": 0.26, "share_of_its_oxygens_on_Hf": 0.74}}, "Si_O_Si_bridges": 41, "oxygens_on_one_Si": 14, "O_O_bonds": 0}, "structure_from_the_learned_potentials": {"cell_angstrom": [10.5, 10.5, 30.0], "elements": "O O Si O O O O Si O O O Si O O O Si O Si Si O O O O O O O Si O Si Si O O O Si O O Si O Si O Si O O O O Si O O Si O Si O O O O Si O O Si O O Si Si O O Si Si O Si Si O O O O Hf O O O O O O O O O Hf Hf O Hf Hf O O Hf O Hf O O O Hf O Hf Hf O O O O O O Hf Hf O O O Hf Hf O O Hf O Hf O O Hf O O O Hf O O O O Hf Hf O Hf O O O Hf O O O O Hf Hf Ba O O Pa O Pa Pa Ba Ba O O O O O Ba O O O O O O Pa", "tags": "1000100110000110010010110010011010101111100110011111001110000100111100112212111222122212111221121121212122212211121212112222122111122211211121211111111111111111111111", "positions_angstrom": [[6.554, 9.408, 9.865], [10.329, 9.98, 5.568], [3.38, 1.358, 6.271], [6.757, 5.049, 8.465], [0.534, 9.509, 10.184], [6.169, 8.656, 5.768], [4.841, 9.188, 7.95], [0.57, 8.908, 14.298], [0.493, 9.235, 12.727], [3.032, 5.545, 5.343], [8.821, 7.913, 5.644], [7.364, 7.682, 6.311], [7.902, 3.769, 6.496], [8.287, 7.697, 10.611], [3.346, 2.426, 10.724], [0.332, 0.782, 6.386], [10.494, 8.426, 7.676], [4.083, 2.134, 9.309], [10.331, 9.633, 8.765], [9.469, 2.91, 8.492], [9.399, 3.64, 11.015], [4.723, 3.605, 9.092], [4.927, 6.15, 10.089], [4.964, 0.785, 9.709], [10.488, 4.592, 6.788], [1.016, 7.548, 5.377], [10.365, 3.47, 9.763], [3.54, 8.05, 6.005], [9.413, 3.357, 6.931], [4.676, 7.289, 11.277], [10.172, 5.015, 13.718], [0.295, 0.471, 7.99], [0.953, 2.302, 9.989], [10.304, 8.426, 6.046], [3.561, 7.061, 12.34], [1.853, 0.997, 5.95], [0.459, 10.342, 11.598], [7.621, 3.879, 13.275], [4.61, 3.179, 15.0], [5.005, 3.616, 13.437], [1.868, 2.157, 11.315], [9.912, 2.078, 6.064], [6.963, 6.157, 6.008], [6.316, 4.088, 11.046], [0.744, 4.756, 9.258], [3.625, 4.202, 6.109], [1.872, 6.428, 7.508], [9.809, 0.941, 11.739], [7.776, 8.522, 9.323], [4.239, 8.747, 10.528], [5.693, 4.768, 9.712], [1.926, 0.584, 11.744], [3.558, 1.579, 7.878], [3.666, 2.724, 5.419], [3.456, 2.038, 14.844], [5.023, 9.666, 9.464], [4.083, 4.66, 15.477], [4.324, 0.111, 5.804], [2.386, 6.914, 6.024], [5.187, 4.408, 6.476], [7.48, 7.823, 7.911], [7.677, 7.895, 12.168], [4.714, 9.126, 6.349], [2.556, 3.998, 7.332], [7.695, 9.396, 12.738], [9.674, 6.469, 14.225], [6.312, 3.282, 12.524], [1.355, 3.055, 12.531], [6.7, 4.818, 6.853], [1.29, 4.928, 7.744], [8.532, 6.954, 13.169], [8.753, 9.784, 9.011], [6.421, 5.691, 24.593], [1.171, 8.445, 22.832], [5.478, 2.559, 18.188], [1.162, 5.718, 22.641], [5.047, 4.762, 18.3], [0.52, 1.958, 16.131], [6.669, 4.578, 20.906], [4.675, 8.447, 22.821], [4.673, 0.472, 22.636], [6.421, 0.441, 24.588], [4.194, 6.595, 20.059], [2.918, 5.693, 24.587], [9.923, 9.565, 23.13], [8.169, 1.728, 24.225], [9.044, 3.853, 16.213], [8.17, 6.977, 24.223], [1.078, 3.814, 20.17], [2.827, 4.297, 20.99], [7.173, 8.501, 16.039], [4.671, 1.73, 24.219], [4.669, 3.196, 22.83], [5.731, 9.785, 16.969], [9.832, 4.228, 20.986], [9.92, 8.13, 24.657], [4.85, 2.768, 19.953], [7.83, 10.283, 14.581], [6.418, 8.132, 24.644], [4.393, 8.482, 20.056], [4.67, 6.982, 24.214], [2.532, 8.56, 19.06], [6.418, 2.882, 24.654], [8.763, 1.514, 14.289], [1.166, 3.193, 22.83], [9.918, 5.688, 24.593], [8.177, 8.442, 22.832], [9.327, 2.086, 17.183], [9.916, 4.312, 23.123], [9.917, 2.88, 24.65], [7.464, 3.044, 18.453], [9.899, 9.634, 20.931], [8.269, 4.378, 19.717], [2.917, 4.313, 23.123], [9.356, 1.038, 19.102], [2.924, 8.132, 24.644], [10.178, 5.205, 17.227], [9.924, 0.44, 24.602], [2.204, 8.706, 17.135], [1.37, 5.266, 18.74], [2.918, 2.881, 24.65], [2.924, 9.564, 23.119], [8.176, 0.466, 22.645], [4.672, 5.717, 22.637], [8.567, 5.814, 18.419], [1.169, 1.728, 24.222], [2.925, 0.44, 24.586], [3.268, 7.095, 16.598], [3.064, 9.803, 21.022], [1.368, 5.002, 16.124], [4.722, 4.733, 20.47], [6.421, 4.313, 23.124], [8.167, 3.189, 22.83], [1.168, 6.979, 24.221], [10.104, 3.534, 18.524], [5.224, 8.445, 18.279], [8.168, 5.716, 22.641], [2.358, 1.359, 16.513], [6.362, 1.713, 12.257], [1.388, 0.085, 17.866], [1.166, 0.47, 22.641], [9.618, 9.202, 14.938], [6.427, 9.565, 23.119], [9.0, 8.662, 16.941], [2.392, 5.318, 13.581], [6.294, 9.411, 20.853], [8.219, 8.912, 18.728], [9.593, 3.027, 13.23], [5.948, 0.046, 14.998], [7.946, 10.441, 20.087], [3.064, 5.169, 17.376], [6.742, 5.548, 16.303], [7.729, 1.445, 10.227], [9.132, 6.516, 15.754], [1.485, 1.9, 20.033], [3.743, 10.233, 16.695], [5.78, 2.855, 16.046], [0.612, 7.27, 14.21], [4.167, 10.4, 13.286], [8.491, 0.221, 16.622], [0.349, 7.905, 17.252], [6.123, 7.447, 12.031], [1.796, 9.575, 15.08], [6.16, 0.636, 18.347], [3.263, 2.782, 17.552], [1.247, 10.387, 20.066]]}, "structure_after_r2SCAN": {"cell_angstrom": [10.5, 10.5, 30.0], "elements": "O O Si O O O O Si O O O Si O O O Si O Si Si O O O O O O O Si O Si Si O O O Si O O Si O Si O Si O O O O Si O O Si O Si O O O O Si O O Si O O Si Si O O Si Si O Si Si O O O O Hf O O O O O O O O O Hf Hf O Hf Hf O O Hf O Hf O O O Hf O Hf Hf O O O O O O Hf Hf O O O Hf Hf O O Hf O Hf O O Hf O O O Hf O O O O Hf Hf O Hf O O O Hf O O O O Hf Hf Ba O O Pa O Pa Pa Ba Ba O O O O O Ba O O O O O O Pa", "tags": "1000100110000110010010110010011010101111100110011111001110000100111100112212111222122212111221121121212122212211121212112222122111122211211121211111111111111111111111", "positions_angstrom": [[6.562, 9.415, 9.846], [10.329, 9.98, 5.568], [3.38, 1.358, 6.271], [6.757, 5.049, 8.465], [0.521, 9.467, 10.171], [6.169, 8.656, 5.768], [4.841, 9.188, 7.95], [0.506, 8.659, 14.198], [0.674, 9.048, 12.648], [3.032, 5.545, 5.343], [8.821, 7.913, 5.644], [7.364, 7.682, 6.311], [7.902, 3.769, 6.496], [8.295, 7.577, 10.475], [3.257, 2.473, 10.677], [0.332, 0.782, 6.386], [10.494, 8.426, 7.676], [4.06, 2.139, 9.325], [10.331, 9.633, 8.765], [9.469, 2.91, 8.492], [9.361, 3.547, 11.046], [4.723, 3.605, 9.092], [4.89, 6.08, 10.067], [4.938, 0.78, 9.741], [10.488, 4.592, 6.788], [1.016, 7.548, 5.377], [10.343, 3.438, 9.815], [3.54, 8.05, 6.005], [9.413, 3.357, 6.931], [4.688, 7.226, 11.239], [10.186, 4.823, 13.476], [0.295, 0.471, 7.99], [0.885, 2.221, 10.023], [10.304, 8.426, 6.046], [3.611, 7.031, 12.351], [1.853, 0.997, 5.95], [0.518, 10.244, 11.623], [7.578, 4.082, 13.444], [4.547, 2.754, 14.738], [5.02, 3.248, 13.201], [1.829, 2.072, 11.343], [9.912, 2.078, 6.064], [6.963, 6.157, 6.008], [6.383, 4.039, 11.02], [0.754, 4.703, 9.26], [3.625, 4.202, 6.109], [1.872, 6.428, 7.508], [9.875, 0.806, 11.928], [7.776, 8.525, 9.304], [4.248, 8.683, 10.498], [5.716, 4.73, 9.717], [1.996, 0.479, 11.663], [3.558, 1.579, 7.878], [3.666, 2.724, 5.419], [3.378, 1.64, 14.571], [5.021, 9.66, 9.481], [4.042, 4.24, 15.244], [4.324, 0.111, 5.804], [2.386, 6.914, 6.024], [5.187, 4.408, 6.476], [7.48, 7.823, 7.911], [7.713, 7.758, 12.03], [4.714, 9.126, 6.349], [2.556, 3.998, 7.332], [7.785, 9.27, 12.511], [9.66, 6.244, 14.027], [6.491, 3.312, 12.541], [1.278, 2.881, 12.594], [6.7, 4.818, 6.853], [1.29, 4.928, 7.744], [8.574, 6.79, 12.97], [8.753, 9.779, 8.983], [6.337, 5.174, 24.28], [1.086, 7.928, 22.519], [5.404, 2.145, 17.883], [1.078, 5.2, 22.328], [5.028, 4.306, 18.0], [0.453, 1.472, 15.952], [6.632, 4.08, 20.568], [4.59, 7.93, 22.507], [4.589, -0.045, 22.322], [6.337, -0.076, 24.275], [4.12, 6.093, 19.672], [2.834, 5.175, 24.274], [9.839, 9.048, 22.817], [8.085, 1.211, 23.912], [9.216, 3.538, 15.731], [8.085, 6.46, 23.909], [0.994, 3.375, 19.901], [2.762, 3.81, 20.668], [7.074, 8.058, 15.745], [4.586, 1.213, 23.906], [4.585, 2.678, 22.517], [5.754, 9.372, 16.75], [9.718, 3.729, 20.666], [9.836, 7.613, 24.344], [4.82, 2.309, 19.664], [7.756, 10.076, 14.392], [6.334, 7.615, 24.331], [4.295, 7.992, 19.842], [4.586, 6.465, 23.901], [2.353, 8.017, 18.911], [6.334, 2.365, 24.341], [8.598, 1.389, 14.58], [1.082, 2.676, 22.516], [9.834, 5.171, 24.28], [8.092, 7.925, 22.519], [9.156, 1.668, 16.847], [9.832, 3.795, 22.809], [9.833, 2.363, 24.337], [7.423, 2.703, 17.969], [9.793, 9.198, 20.606], [8.21, 3.966, 19.362], [2.833, 3.796, 22.809], [9.223, 0.593, 18.763], [2.84, 7.614, 24.33], [10.216, 4.85, 16.997], [9.84, -0.078, 24.288], [2.245, 8.316, 16.993], [1.311, 4.837, 18.451], [2.834, 2.364, 24.336], [2.839, 9.047, 22.805], [8.092, -0.051, 22.331], [4.588, 5.2, 22.324], [8.542, 5.441, 18.101], [1.085, 1.211, 23.908], [2.841, -0.077, 24.273], [3.206, 6.694, 16.26], [3.013, 9.37, 20.733], [1.386, 4.65, 15.88], [4.67, 4.256, 20.216], [6.336, 3.796, 22.811], [8.083, 2.671, 22.517], [1.083, 6.462, 23.908], [9.987, 3.146, 18.172], [4.982, 8.118, 18.021], [8.084, 5.199, 22.327], [2.31, 0.942, 16.289], [7.083, 1.829, 12.393], [1.554, -0.299, 17.728], [1.082, -0.047, 22.327], [9.528, 8.939, 14.725], [6.343, 9.048, 22.806], [8.885, 8.204, 16.695], [2.404, 5.128, 13.448], [6.211, 8.923, 20.549], [8.007, 8.458, 18.429], [9.474, 2.866, 13.46], [5.877, -0.344, 14.752], [7.838, 9.991, 19.822], [3.071, 4.798, 17.157], [6.749, 5.074, 15.993], [7.81, 1.422, 10.198], [9.122, 6.21, 15.548], [1.333, 1.468, 19.763], [3.764, 9.822, 16.341], [5.748, 2.399, 15.735], [0.597, 7.037, 14.057], [3.796, 9.66, 13.458], [8.284, -0.247, 16.434], [0.32, 7.641, 16.976], [6.154, 7.329, 11.942], [1.694, 9.324, 15.028], [6.127, 0.249, 18.13], [3.248, 2.397, 17.259], [1.176, 9.938, 19.882]]}, "run_times": ["melt and quench of 2 cells with the learned potential PET-MAD, 64 runs (166 atoms): 2,533 to 7,048 s each on 4 vCPUs (AMD EPYC, Intel Xeon).", "r²SCAN relaxation, 128 runs (166 atoms): 292 to 1,799 s each on 16 vCPUs (AMD EPYC, Intel Xeon).", "HSE06 single point, 4 runs (166 atoms): 450 to 884 s each on 16 vCPUs (AMD EPYC, Intel Xeon)."]}